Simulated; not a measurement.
{"formula": "NaTlS2", "space_group": "R-3m", "property": "band gap", "method": {"name": "HSE06, without phonons or spin–orbit coupling, but for the values that name the coupling", "program": "dft", "known_error": "In our tests on 150 semiconductors to which it gave 1 to 4 eV, HSE06 missed the measured gap by 0.3 eV on average, and was up to about 1 eV too narrow in ionic ones."}, "notes": ["The change that spin–orbit coupling makes to the gap is from HSE06 made self-consistent with it.", "Coordinates of k are in the reciprocal axes of the conventional cell."], "values": {"band_gap_eV": 1.53, "gap_type": "indirect", "valence_top_at": "zone-boundary point k = (0, 0, 1.5)", "conduction_bottom_at": "zone-boundary point k = (0, 0.5, 1)", "least_direct_gap_eV": 1.72, "least_direct_gap_at": "zone-boundary point k = (0, 0.5, 1)", "band_gap_with_spin_orbit_eV": 1.53, "least_direct_gap_with_spin_orbit_eV": 1.72}, "structure": {"cell": {"a": 3.922, "c": 20.023}, "sites": [["Na", "3a", 0, 0, 0], ["Tl", "3b", 0, 0, 0.5], ["S", "6c", 0, 0, 0.2426]], "relaxed_in": "r²SCAN", "starting_structure": "a calculated one from the Open Quantum Materials Database"}, "ground_state": {"method": "r²SCAN", "program": "dft", "energy_above_hull_meV_per_atom": 6, "band_gap_eV": 1.05, "band_gap_with_spin_orbit_eV": 1.05, "magnetic_order": "none"}, "notes_on_the_results": {"notes": ["The remaining notes are on the crystal's structure and ground state.", "The crystal lies 6 meV per atom above another structure of this formula, one from Alexandria in space group Pna2_1."]}, "run_times": {"this_property": ["HSE06 single point with band energies, 2 runs (4 atoms): 6 s (49 k-points, bands at 2 k-points) and 13 s (196 k-points, bands at 3 k-points) on 16 vCPUs (AMD EPYC).", "HSE06+SOC single point with band energies (4 atoms, 49 k-points, bands at 2 k-points): 20 s on 16 vCPUs (AMD EPYC).", "Together these used 10 vCPU-minutes."]}}